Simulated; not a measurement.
{"formula": "BaPd2Ga5", "space_group": "Immm", "property": "relaxed structure and formation energy", "method": {"name": "r²SCAN", "program": "dft", "known_error": "On alloys and other crystals with few anions or none in our tests, it missed measured formation enthalpies by 0.05 eV per atom and volumes by 1.5% on average. Its competing phases and elements may have used any of our builds. Put on one zero, their energies agreed within 0.13 meV per atom in nine of ten, but about one magnetic run in fifty ended in another state."}, "notes": ["A learned potential took the relaxation's first steps, and DFT finished it. No distortion of lower symmetry was looked for, except any that an order of spins or orbitals brings, so the crystal may be unstable against one.", "The hull is built from a list of measured and predicted phases of these elements, in the same method. Most of those were relaxed by a learned potential and then loosely by DFT, which in a few left the potential's cell as it was.", "In our tests the cohesive energies of 22 transition metals missed by 0.4 eV per atom on average, and a compound carries its elements' errors in proportion.", "The states at the Fermi level are averaged over about 0.1 eV.", "A label such as Ga1 counts that element's sites, in the structure's order.", "The formation energy is relative to bcc Ba, fcc Pd (ferromagnetic in r²SCAN, unlike the real metal; the moments lower that metal by about 10 meV per Pd atom) and α-Ga.", "Our list of phases has no other structure of this formula, so none was compared."], "structure": {"cell": {"a": 4.248, "b": 7.213, "c": 10.318}, "sites": [["Ba", "2a", 0, 0, 0], ["Pd", "4j", 0.5, 0, 0.2681], ["Ga", "2d", 0.5, 0, 0.5], ["Ga", "8l", 0, 0.1891, 0.3472]], "relaxed_in": "r²SCAN", "before_relaxation": {"source": "a calculated one from the Alexandria database", "space_group": "Immm", "cell": {"a": 4.305, "b": 7.291, "c": 10.387}, "sites": [["Ba", "2a", 0, 0, 0], ["Pd", "4j", 0.5, 0, 0.2671], ["Ga", "2d", 0.5, 0, 0.5], ["Ga", "8l", 0, 0.1899, 0.3487]]}}, "values": {"formation_energy_eV_per_atom": -0.566, "energy_above_hull_meV_per_atom": 36, "cohesive_energy_eV_per_atom": 3.62, "band_gap_eV": 0.0, "states_at_fermi_level_per_eV_per_atom": 0.29, "unenhanced_sommerfeld_coefficient_mJ_per_K2_per_mol_of_atoms": 0.69, "density_g_per_cm3": 7.34, "volume_Å3_per_atom": 19.76, "magnetic_order": "none", "dimensions_of_bonding": 3, "is_polar": false, "nearest_neighbours_Å": {"Pd–Ga": 2.39, "Ba–Ga": 3.47}, "neighbours": {"Ba": "14 Ga (8 at 3.47, 2 at 3.61 and 4 at 3.83 Å) and 4 Pd at 3.49 Å", "Pd": "7 Ga (1 at 2.39, 2 at 2.54 and 4 at 2.65 Å) and 2 Ba at 3.49 Å", "Ga1": "2 Pd at 2.39 Å (180° apart), 8 Ga at 2.98 Å and 2 Ba at 3.61 Å [distorted cuboctahedron]", "Ga2": "3 Pd (1 at 2.54 and 2 at 2.65 Å), 6 Ga at 2.73 to 3.15 Å and 3 Ba (2 at 3.47 and 1 at 3.83 Å)"}, "lowest_mixture_of_other_formulas": [{"formula": "BaGa4", "space_group": "I4/mmm", "share_of_atoms": 0.417, "formation_energy_eV_per_atom": -0.509, "structure_is_from": "the Materials Project"}, {"formula": "PdGa", "space_group": "P2_13", "share_of_atoms": 0.333, "formation_energy_eV_per_atom": -0.656, "structure_is_from": "the Materials Project"}, {"formula": "BaPd2Ga3", "space_group": "Cmcm", "share_of_atoms": 0.25, "formation_energy_eV_per_atom": -0.683, "structure_is_from": "Alexandria"}], "energy_above_that_mixture_meV_per_atom": 36}, "notes_on_the_results": {"notes": ["The relaxed crystal is itself among the listed phases, one from Alexandria.", "No moments survive from a start with parallel spins."]}, "run_times": {"relaxation_and_ground_state": ["The learned potential PET-MAD, first guess at the structure, which DFT may not use (8 atoms): 18 s on 4 vCPUs (AMD EPYC).", "r²SCAN single point, 4 runs (8 atoms): from 11 s (288 k-points, light settings) to 25 s (576 k-points) on 4 vCPUs (AMD EPYC), summing to 65 s.", "r²SCAN relaxation, 2 runs (8 atoms): 9 s (288 k-points, 5 steps) and 10 s (576 k-points, 4 steps) on 16 vCPUs (AMD EPYC).", "r²SCAN single point with band energies (8 atoms, 288 k-points, bands at 244 k-points): 15 s on 16 vCPUs (AMD EPYC).", "Together these used 15 vCPU-minutes."]}}